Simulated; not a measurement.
{"material": "amorphous La₀.₆Zr₀.₄O₁.₇ on AlGaAs₂", "family": "amorphous insulators on silicon, germanium and other cubic channels", "design": {"channel": "AlGaAs2", "host": "La", "guest": "Zr", "share": 0.4, "nitrogen": 0}, "what": "one periodic stack of amorphous La₀.₆Zr₀.₄O₁.₇ and AlGaAs₂(001), with two interfaces", "formula": "Al24Ga24La26Zr17As40O85", "method": "A stack is periodic, with two abrupt interfaces on AlGaAs₂(001), and has no native oxide, interlayer, hydrogen or fixed charge. Both of the channel's faces end in Al and Ga. The insulator has just enough extra anions to take the electrons of the faces' cut bonds. The channel is an unstrained, ordered cell of eight atoms, and not a random alloy. The insulator was melted and quenched between the faces by the learned potential PET-MAD, with every mass set to 25 u, under restraints that keep the channel whole, its back bonds free of anions, the anions apart and the film unpolarised. Then r²SCAN relaxed it for up to about eight steps at one k-point, with the channel's inner planes held, and lined up the two sides by the potentials at their atoms. The insulator's edges are medians over 6 cells of the glass alone, which PET-MAD quenched and r²SCAN relaxed. They are from PBE0 with 1/ε∞ of exact exchange, in one snapshot of PET-MAD's zero-point and 300 K vibrations. The channel's edges are HSE06's at r²SCAN's lattice, with the valence edge raised as spin–orbit coupling raises r²SCAN's. The code is our DFT code, but for the channel's lattice and spin–orbit shift and the glass's ε∞, which are VASP's.", "check_against_measurements": {"summary": "This method failed its check, against internal photoemission from one group on 12 channels and photoemission from seven groups on silicon. Between channels, a change in the insulator's conduction edge over the channel's valence edge was 0.68 eV off (root mean square), where 0.5 was allowed and predicting no change gives 0.70. A change of insulator was 0.69 eV off for electrons, against 0.64, and 0.87 for holes, against 0.92. Without silica, both were about twice as far off as predicting no change. Against internal photoemission, the conduction edges of insulators other than silica lay 0.5 eV too low on silicon, on average, and 0.5 eV too high on germanium. Barriers for holes were 0.7 eV too high on average, and Al₂O₃'s and HfO₂'s on silicon 0.9 to 2.3 eV too high. Nine of the alloy channels weren't compared, SiGe among them. The channel's gap, which the barrier for electrons subtracts, is unchecked, as are the density, the permittivity and the bonds.", "properties": {}}, "caveats": ["The potential feels no long-range field, and it sets where the ions near the interface end up, and so the interface's dipole. Melting eight pairs again in r²SCAN moved their mean barriers by up to 0.7 eV, and the standard errors leave that out.", "A stack has a gap if r²SCAN gives it over 0.3 eV at its one k-point. The others are averaged in, and the mean is unsound if they are the majority.", "By our own rule, a cell is partly crystallised if its cations' strongest Bragg peak is over half a perfect crystal's. Glassy ones have 0.15 to 0.4 of it, and some lie between.", "The hybrid's gaps of these glasses can miss those of real films by about 2 eV either way. Silica's is 9.9 eV against a measured 8.9 (Afanas'ev and Stesmans, 2000)."], "this_stack": {"electron_barrier_ev": 1.19, "hole_barrier_ev": 2.621, "r2scan_gap_at_one_k_point_ev": 1.965}, "mean_of_all_stacks": {"electron_barrier_ev": 1.336, "hole_barrier_ev": 2.476, "percent_with_a_gap": 100.0}, "partly_crystallised": false, "strongest_bragg_peak_of_the_cations": 0.283, "mean_atom_of_the_channel_faces": {"bonds_to_insulator_anions": 2.062, "bonds_to_insulator_cations": 0.0, "bonds_along_the_face": 0.0, "share_with_under_four_bonds": 0.062}, "largest_force_left_ev_angstrom": 0.065, "quench_ps": 13.8, "structure_from_learned_potential": {"lattice_angstrom": [[11.347, 0.0, 0.0], [0.0, 11.347, 0.0], [0.0, 0.0, 31.779]], "sites_fractional": [["Al", 0.0202, 0.0264, 0.4452], ["Ga", 0.2494, 0.2265, 0.4408], ["Al", 0.9591, 0.4574, 0.4527], ["Ga", 0.2625, 0.7851, 0.4452], ["Al", 0.5731, 0.0479, 0.4688], ["Ga", 0.7445, 0.2608, 0.435], ["Al", 0.5355, 0.508, 0.4434], ["Ga", 0.7317, 0.7304, 0.4476], ["As", 0.1242, 0.3776, 0.4066], ["As", 0.3952, 0.1146, 0.4038], ["As", 0.1213, 0.8807, 0.4001], ["As", 0.3754, 0.6287, 0.408], ["As", 0.6237, 0.3825, 0.392], ["As", 0.8751, 0.123, 0.3999], ["As", 0.6222, 0.8874, 0.4102], ["As", 0.8777, 0.6176, 0.4056], ["Al", 0.0029, 0.2522, 0.3576], ["Ga", 0.2579, 0.0061, 0.3573], ["Al", 0.998, 0.7456, 0.3583], ["Ga", 0.2489, 0.5037, 0.3595], ["Al", 0.4945, 0.2459, 0.3556], ["Ga", 0.7469, 0.9949, 0.3581], ["Al", 0.5013, 0.7573, 0.3607], ["Ga", 0.7577, 0.5076, 0.3547], ["As", 0.1246, 0.125, 0.3124], ["As", 0.3754, 0.375, 0.3124], ["As", 0.1246, 0.625, 0.3124], ["As", 0.3754, 0.875, 0.3124], ["As", 0.6246, 0.125, 0.3124], ["As", 0.8754, 0.375, 0.3124], ["As", 0.6246, 0.625, 0.3124], ["As", 0.8754, 0.875, 0.3124], ["Al", 0.0, 0.0, 0.2678], ["Ga", 0.25, 0.25, 0.2678], ["Al", 0.0, 0.5, 0.2678], ["Ga", 0.25, 0.75, 0.2678], ["Al", 0.5, 0.0, 0.2678], ["Ga", 0.75, 0.25, 0.2678], ["Al", 0.5, 0.5, 0.2678], ["Ga", 0.75, 0.75, 0.2678], ["As", 0.1246, 0.375, 0.2232], ["As", 0.3754, 0.125, 0.2232], ["As", 0.1246, 0.875, 0.2232], ["As", 0.3754, 0.625, 0.2232], ["As", 0.6246, 0.375, 0.2232], ["As", 0.8754, 0.125, 0.2232], ["As", 0.6246, 0.875, 0.2232], ["As", 0.8754, 0.625, 0.2232], ["Al", 0.0, 0.25, 0.1785], ["Ga", 0.25, 0.0, 0.1785], ["Al", 0.0, 0.75, 0.1785], ["Ga", 0.25, 0.5, 0.1785], ["Al", 0.5, 0.25, 0.1785], ["Ga", 0.75, 0.0, 0.1785], ["Al", 0.5, 0.75, 0.1785], ["Ga", 0.75, 0.5, 0.1785], ["As", 0.1246, 0.125, 0.1339], ["As", 0.3754, 0.375, 0.1339], ["As", 0.1246, 0.625, 0.1339], ["As", 0.3754, 0.875, 0.1339], ["As", 0.6246, 0.125, 0.1339], ["As", 0.8754, 0.375, 0.1339], ["As", 0.6246, 0.625, 0.1339], ["As", 0.8754, 0.875, 0.1339], ["Al", 0.9956, 0.0032, 0.0899], ["Ga", 0.249, 0.2523, 0.0856], ["Al", 0.0049, 0.4955, 0.088], ["Ga", 0.2574, 0.7461, 0.0919], ["Al", 0.496, 0.9995, 0.0894], ["Ga", 0.7534, 0.2478, 0.0882], ["Al", 0.5063, 0.4903, 0.0887], ["Ga", 0.754, 0.7503, 0.0904], ["As", 0.1214, 0.3758, 0.037], ["As", 0.3737, 0.1168, 0.0404], ["As", 0.126, 0.8674, 0.0514], ["As", 0.3871, 0.6268, 0.0461], ["As", 0.626, 0.365, 0.0406], ["As", 0.8868, 0.1334, 0.0423], ["As", 0.6223, 0.8715, 0.047], ["As", 0.8852, 0.6317, 0.046], ["Al", 0.0359, 0.2233, 0.9801], ["Ga", 0.2287, 0.9872, 0.0026], ["Al", 0.0242, 0.745, 0.0018], ["Ga", 0.2445, 0.5354, 0.0018], ["Al", 0.5167, 0.2193, 0.9941], ["Ga", 0.7282, 0.0226, 0.0088], ["Al", 0.5424, 0.7117, 0.0026], ["Ga", 0.7607, 0.5034, 0.0053], ["O", 0.4959, 0.4178, 0.4857], ["O", 0.2889, 0.6858, 0.6172], ["O", 0.9322, 0.6635, 0.9162], ["O", 0.1454, 0.1428, 0.5888], ["O", 0.3196, 0.7851, 0.8718], ["O", 0.2565, 0.0403, 0.7066], ["La", 0.8193, 0.2943, 0.6915], ["O", 0.3375, 0.7803, 0.7142], ["O", 0.0012, 0.177, 0.6772], ["La", 0.3559, 0.4917, 0.6257], ["La", 0.466, 0.3085, 0.7084], ["O", 0.6275, 0.3411, 0.6467], ["La", 0.2655, 0.1523, 0.9205], ["O", 0.6061, 0.985, 0.6052], ["O", 0.0016, 0.3615, 0.747], ["O", 0.0188, 0.5073, 0.5001], ["Zr", 0.7483, 0.4914, 0.6211], ["O", 0.0834, 0.9406, 0.7625], ["O", 0.177, 0.1805, 0.814], ["O", 0.6587, 0.6228, 0.9838], ["La", 0.6889, 0.8309, 0.8108], ["O", 0.8008, 0.8855, 0.67], ["O", 0.1303, 0.6133, 0.8728], ["La", 0.0022, 0.0412, 0.8308], ["O", 0.3458, 0.6174, 0.5293], ["O", 0.5958, 0.7698, 0.6892], ["O", 0.5997, 0.4326, 0.8982], ["O", 0.8927, 0.2086, 0.8114], ["O", 0.9955, 0.8023, 0.8413], ["La", 0.829, 0.2998, 0.5405], ["O", 0.9863, 0.8523, 0.9633], ["Zr", 0.3018, 0.3132, 0.8106], ["O", 0.8523, 0.3513, 0.467], ["O", 0.0498, 0.7189, 0.7147], ["O", 0.1844, 0.7021, 0.785], ["La", 0.5799, 0.5221, 0.8213], ["O", 0.7523, 0.6622, 0.8567], ["Zr", 0.9298, 0.6307, 0.854], ["O", 0.4638, 0.0409, 0.9093], ["O", 0.4368, 0.5216, 0.7003], ["O", 0.5953, 0.5837, 0.6113], ["Zr", 0.4245, 0.4181, 0.9126], ["O", 0.8074, 0.7748, 0.4975], ["La", 0.6709, 0.7868, 0.6163], ["La", 0.0935, 0.3232, 0.6267], ["O", 0.2218, 0.4668, 0.8101], ["O", 0.9314, 0.4436, 0.8651], ["O", 0.6401, 0.9982, 0.777], ["La", 0.9234, 0.0151, 0.6298], ["O", 0.2693, 0.8477, 0.497], ["Zr", 0.5006, 0.9662, 0.5548], ["O", 0.4513, 0.1474, 0.5797], ["La", 0.2076, 0.0596, 0.5246], ["O", 0.7529, 0.1265, 0.6517], ["La", 0.1508, 0.5186, 0.7393], ["La", 0.7934, 0.6929, 0.7096], ["O", 0.8525, 0.6425, 0.6207], ["La", 0.7414, 0.7399, 0.9292], ["Zr", 0.2836, 0.631, 0.832], ["Zr", 0.4265, 0.8685, 0.9125], ["O", 0.1199, 0.8882, 0.6548], ["O", 0.3242, 0.9405, 0.574], ["La", 0.0702, 0.4844, 0.9293], ["O", 0.1084, 0.7322, 0.5627], ["La", 0.3077, 0.0905, 0.6339], ["O", 0.6382, 0.2668, 0.5584], ["Zr", 0.6075, 0.1837, 0.6167], ["O", 0.5002, 0.1317, 0.6674], ["La", 0.5511, 0.5749, 0.5381], ["Zr", 0.2857, 0.76, 0.5589], ["Zr", 0.6484, 0.0407, 0.9118], ["Zr", 0.9156, 0.3844, 0.802], ["La", 0.1249, 0.1737, 0.7374], ["O", 0.4209, 0.3966, 0.5621], ["O", 0.4484, 0.0725, 0.5029], ["O", 0.1222, 0.2918, 0.9394], ["O", 0.1746, 0.4554, 0.5816], ["Zr", 0.1926, 0.8776, 0.7109], ["O", 0.7448, 0.3999, 0.7991], ["O", 0.7645, 0.95, 0.9554], ["O", 0.6222, 0.6175, 0.4672], ["O", 0.8463, 0.8138, 0.7676], ["O", 0.2979, 0.4994, 0.948], ["O", 0.5079, 0.773, 0.9543], ["La", 0.7796, 0.3385, 0.9087], ["O", 0.609, 0.8747, 0.886], ["O", 0.7664, 0.5028, 0.554], ["O", 0.9622, 0.582, 0.7913], ["O", 0.1125, 0.0853, 0.9776], ["O", 0.6717, 0.1798, 0.8779], ["O", 0.4316, 0.2762, 0.9538], ["O", 0.3008, 0.2931, 0.653], ["O", 0.876, 0.3544, 0.6143], ["O", 0.6606, 0.214, 0.7302], ["O", 0.1491, 0.5047, 0.6679], ["O", 0.8514, 0.8592, 0.5772], ["Zr", 0.9388, 0.0131, 0.936], ["O", 0.283, 0.9212, 0.9498], ["La", 0.9164, 0.6551, 0.5412], ["O", 0.0829, 0.0078, 0.8951], ["La", 0.2303, 0.4571, 0.5153], ["O", 0.7846, 0.4988, 0.6861], ["O", 0.5091, 0.788, 0.5608], ["O", 0.4108, 0.5385, 0.8643], ["O", 0.8427, 0.0006, 0.8819], ["O", 0.8525, 0.4478, 0.9613], ["La", 0.1273, 0.7947, 0.9085], ["La", 0.0872, 0.6802, 0.6356], ["La", 0.6594, 0.1954, 0.8012], ["O", 0.6403, 0.1886, 0.4725], ["O", 0.6367, 0.6718, 0.7653], ["O", 0.2952, 0.2582, 0.4992], ["O", 0.6497, 0.9723, 0.5115], ["O", 0.6272, 0.1232, 0.9742], ["O", 0.1332, 0.122, 0.4595], ["O", 0.9097, 0.1857, 0.9466], ["La", 0.6447, 0.003, 0.7007], ["O", 0.3353, 0.3025, 0.876], ["O", 0.1264, 0.6467, 0.9781], ["Zr", 0.0203, 0.7723, 0.7763], ["O", 0.4814, 0.3233, 0.795], ["Zr", 0.4778, 0.2664, 0.524], ["Zr", 0.8259, 0.9524, 0.526], ["Zr", 0.4758, 0.6755, 0.7263], ["O", 0.273, 0.3125, 0.7459], ["O", 0.4195, 0.6317, 0.7874], ["O", 0.9784, 0.9762, 0.4946], ["O", 0.8559, 0.0997, 0.5615]]}, "structure_after_r2scan": {"lattice_angstrom": [[11.347, 0.0, 0.0], [0.0, 11.347, 0.0], [0.0, 0.0, 31.779]], "sites_fractional": [["Al", 0.0167, 0.0257, 0.4444], ["Ga", 0.2444, 0.228, 0.44], ["Al", 0.9552, 0.4576, 0.4516], ["Ga", 0.2591, 0.7858, 0.4448], ["Al", 0.5631, 0.0508, 0.4672], ["Ga", 0.7385, 0.2615, 0.4349], ["Al", 0.5307, 0.5083, 0.4422], ["Ga", 0.7275, 0.7302, 0.4468], ["As", 0.1207, 0.378, 0.4055], ["As", 0.3922, 0.1149, 0.4039], ["As", 0.1187, 0.8803, 0.3995], ["As", 0.3721, 0.6296, 0.4071], ["As", 0.6207, 0.3831, 0.3911], ["As", 0.8704, 0.1237, 0.4], ["As", 0.6201, 0.8869, 0.4093], ["As", 0.8745, 0.6184, 0.4051], ["Al", 0.0007, 0.2506, 0.3576], ["Ga", 0.2568, 0.0052, 0.3574], ["Al", 0.9966, 0.7445, 0.3581], ["Ga", 0.2475, 0.5027, 0.3591], ["Al", 0.4932, 0.2446, 0.3555], ["Ga", 0.7457, 0.9941, 0.3579], ["Al", 0.501, 0.7573, 0.3605], ["Ga", 0.7569, 0.5068, 0.3546], ["As", 0.1246, 0.125, 0.3124], ["As", 0.3754, 0.375, 0.3124], ["As", 0.1246, 0.625, 0.3124], ["As", 0.3754, 0.875, 0.3124], ["As", 0.6246, 0.125, 0.3124], ["As", 0.8754, 0.375, 0.3124], ["As", 0.6246, 0.625, 0.3124], ["As", 0.8754, 0.875, 0.3124], ["Al", 0.0, 0.0, 0.2678], ["Ga", 0.25, 0.25, 0.2678], ["Al", 0.0, 0.5, 0.2678], ["Ga", 0.25, 0.75, 0.2678], ["Al", 0.5, 0.0, 0.2678], ["Ga", 0.75, 0.25, 0.2678], ["Al", 0.5, 0.5, 0.2678], ["Ga", 0.75, 0.75, 0.2678], ["As", 0.1246, 0.375, 0.2232], ["As", 0.3754, 0.125, 0.2232], ["As", 0.1246, 0.875, 0.2232], ["As", 0.3754, 0.625, 0.2232], ["As", 0.6246, 0.375, 0.2232], ["As", 0.8754, 0.125, 0.2232], ["As", 0.6246, 0.875, 0.2232], ["As", 0.8754, 0.625, 0.2232], ["Al", 0.0, 0.25, 0.1785], ["Ga", 0.25, 0.0, 0.1785], ["Al", 0.0, 0.75, 0.1785], ["Ga", 0.25, 0.5, 0.1785], ["Al", 0.5, 0.25, 0.1785], ["Ga", 0.75, 0.0, 0.1785], ["Al", 0.5, 0.75, 0.1785], ["Ga", 0.75, 0.5, 0.1785], ["As", 0.1246, 0.125, 0.1339], ["As", 0.3754, 0.375, 0.1339], ["As", 0.1246, 0.625, 0.1339], ["As", 0.3754, 0.875, 0.1339], ["As", 0.6246, 0.125, 0.1339], ["As", 0.8754, 0.375, 0.1339], ["As", 0.6246, 0.625, 0.1339], ["As", 0.8754, 0.875, 0.1339], ["Al", 0.9955, 0.0033, 0.0896], ["Ga", 0.2482, 0.2524, 0.0856], ["Al", 0.0051, 0.4953, 0.0878], ["Ga", 0.2566, 0.7465, 0.0921], ["Al", 0.4951, 0.9997, 0.0892], ["Ga", 0.7529, 0.2477, 0.0881], ["Al", 0.505, 0.4911, 0.0885], ["Ga", 0.7527, 0.7511, 0.0907], ["As", 0.1204, 0.3747, 0.0368], ["As", 0.3705, 0.1153, 0.0404], ["As", 0.1237, 0.8654, 0.0514], ["As", 0.3847, 0.6271, 0.0459], ["As", 0.6233, 0.3635, 0.0405], ["As", 0.8846, 0.1323, 0.0416], ["As", 0.6203, 0.8703, 0.0469], ["As", 0.8829, 0.6313, 0.0464], ["Al", 0.0315, 0.2212, 0.9803], ["Ga", 0.225, 0.9849, 0.0021], ["Al", 0.0209, 0.7436, 0.0016], ["Ga", 0.2425, 0.5349, 0.0013], ["Al", 0.5124, 0.2177, 0.9939], ["Ga", 0.7254, 0.0212, 0.0082], ["Al", 0.5398, 0.7112, 0.0025], ["Ga", 0.7589, 0.5024, 0.0054], ["O", 0.4922, 0.4183, 0.4844], ["O", 0.2827, 0.6846, 0.6158], ["O", 0.9252, 0.6615, 0.9164], ["O", 0.1425, 0.1442, 0.5879], ["O", 0.3136, 0.7814, 0.8718], ["O", 0.2485, 0.0404, 0.7058], ["La", 0.8123, 0.2953, 0.6911], ["O", 0.3272, 0.7775, 0.7131], ["O", 0.9942, 0.1763, 0.6766], ["La", 0.3523, 0.4915, 0.6254], ["La", 0.4598, 0.3063, 0.7085], ["O", 0.6192, 0.3414, 0.6457], ["La", 0.2608, 0.1496, 0.9203], ["O", 0.6017, 0.9861, 0.6034], ["O", 0.9949, 0.3612, 0.7461], ["O", 0.0137, 0.5073, 0.4991], ["Zr", 0.7422, 0.4932, 0.6206], ["O", 0.0774, 0.9382, 0.7623], ["O", 0.1718, 0.1781, 0.8136], ["O", 0.6554, 0.6208, 0.984], ["La", 0.6821, 0.8292, 0.8111], ["O", 0.7944, 0.8863, 0.6694], ["O", 0.123, 0.6108, 0.8729], ["La", 0.998, 0.0406, 0.831], ["O", 0.3397, 0.6212, 0.5276], ["O", 0.5872, 0.7723, 0.6895], ["O", 0.5949, 0.4308, 0.8979], ["O", 0.8883, 0.2062, 0.8088], ["O", 0.9883, 0.7988, 0.8409], ["La", 0.8235, 0.3024, 0.5402], ["O", 0.9831, 0.8514, 0.9634], ["Zr", 0.2958, 0.3098, 0.8103], ["O", 0.848, 0.3522, 0.4658], ["O", 0.0407, 0.7165, 0.7145], ["O", 0.1765, 0.697, 0.7853], ["La", 0.5737, 0.5196, 0.82], ["O", 0.7465, 0.66, 0.8565], ["Zr", 0.9244, 0.6278, 0.8543], ["O", 0.4589, 0.0381, 0.9093], ["O", 0.4324, 0.5202, 0.6998], ["O", 0.5894, 0.5853, 0.6106], ["Zr", 0.42, 0.415, 0.9123], ["O", 0.8008, 0.7754, 0.4965], ["La", 0.6649, 0.7881, 0.6164], ["La", 0.0887, 0.3226, 0.6267], ["O", 0.2145, 0.4628, 0.8106], ["O", 0.9254, 0.4396, 0.8649], ["O", 0.6349, 0.9973, 0.7767], ["La", 0.9155, 0.016, 0.6287], ["O", 0.2642, 0.8504, 0.4961], ["Zr", 0.4965, 0.9661, 0.5534], ["O", 0.4456, 0.1483, 0.5784], ["La", 0.2087, 0.0635, 0.5237], ["O", 0.7466, 0.1276, 0.6508], ["La", 0.1448, 0.5165, 0.7393], ["La", 0.7862, 0.6932, 0.7099], ["O", 0.8461, 0.643, 0.62], ["La", 0.7357, 0.7374, 0.9289], ["Zr", 0.2767, 0.6275, 0.8324], ["Zr", 0.4217, 0.8652, 0.9123], ["O", 0.1118, 0.887, 0.6542], ["O", 0.3197, 0.9399, 0.5732], ["La", 0.064, 0.482, 0.9299], ["O", 0.102, 0.731, 0.5617], ["La", 0.3021, 0.0895, 0.6333], ["O", 0.6331, 0.2678, 0.5576], ["Zr", 0.6014, 0.1839, 0.616], ["O", 0.4945, 0.1295, 0.6667], ["La", 0.5455, 0.5782, 0.537], ["Zr", 0.2772, 0.7612, 0.5582], ["Zr", 0.6428, 0.0391, 0.912], ["Zr", 0.9095, 0.3839, 0.8015], ["La", 0.1162, 0.173, 0.7374], ["O", 0.4172, 0.3997, 0.561], ["O", 0.4396, 0.0726, 0.5018], ["O", 0.1173, 0.2899, 0.9396], ["O", 0.1671, 0.4555, 0.5814], ["Zr", 0.1844, 0.8784, 0.7102], ["O", 0.7385, 0.3971, 0.7985], ["O", 0.7604, 0.948, 0.9553], ["O", 0.6181, 0.6176, 0.4655], ["O", 0.8409, 0.8118, 0.7676], ["O", 0.2942, 0.4971, 0.9477], ["O", 0.5055, 0.7707, 0.9538], ["La", 0.7732, 0.3369, 0.9089], ["O", 0.605, 0.8738, 0.8851], ["O", 0.76, 0.5048, 0.5533], ["O", 0.9538, 0.5789, 0.7914], ["O", 0.1089, 0.0838, 0.9775], ["O", 0.6662, 0.1763, 0.8774], ["O", 0.4267, 0.2732, 0.9536], ["O", 0.2958, 0.2927, 0.6521], ["O", 0.8698, 0.3562, 0.6138], ["O", 0.6549, 0.2125, 0.7294], ["O", 0.144, 0.5043, 0.6678], ["O", 0.8453, 0.86, 0.5759], ["Zr", 0.9351, 0.0119, 0.936], ["O", 0.2791, 0.9176, 0.9495], ["La", 0.9105, 0.6564, 0.5403], ["O", 0.0802, 0.0063, 0.8951], ["La", 0.2243, 0.4592, 0.5155], ["O", 0.7783, 0.4995, 0.6852], ["O", 0.5084, 0.7892, 0.559], ["O", 0.405, 0.5337, 0.8635], ["O", 0.8404, 0.0011, 0.8821], ["O", 0.8499, 0.4457, 0.9613], ["La", 0.1226, 0.7935, 0.9084], ["La", 0.0807, 0.6791, 0.6357], ["La", 0.6547, 0.194, 0.8008], ["O", 0.6295, 0.1914, 0.4712], ["O", 0.6279, 0.6705, 0.7653], ["O", 0.2904, 0.2616, 0.4977], ["O", 0.6419, 0.9737, 0.5088], ["O", 0.6238, 0.1224, 0.974], ["O", 0.1289, 0.1225, 0.4583], ["O", 0.906, 0.1841, 0.9464], ["La", 0.6394, 0.0034, 0.701], ["O", 0.3313, 0.2982, 0.8756], ["O", 0.1228, 0.6454, 0.9777], ["Zr", 0.0144, 0.7702, 0.7762], ["O", 0.4751, 0.3192, 0.7936], ["Zr", 0.4741, 0.2687, 0.5232], ["Zr", 0.8185, 0.9534, 0.5248], ["Zr", 0.4673, 0.6749, 0.7261], ["O", 0.2652, 0.3111, 0.7456], ["O", 0.4108, 0.63, 0.7869], ["O", 0.9697, 0.9763, 0.4931], ["O", 0.8484, 0.1012, 0.5602]]}, "definitions": "The barrier for holes is the channel's valence edge less the insulator's, and that for electrons is the insulator's conduction edge less the channel's. By our own rule, the glass's valence edge passes over one filled level for every 20 anions, which in oxides usually puts it 0.2 to 0.7 eV under the highest, and with nitrogen can put it further. Its conduction edge passes over up to as many empty levels that are spread over fewer than ten atoms.", "run_times": ["r²SCAN and HSE06 on the channel's crystal in our DFT code (8 atoms): 41 s on 16 vCPUs (AMD EPYC).", "melt, quench and vibrations of the glass with PET-MAD, 6 runs (100 atoms): 2,197 to 2,716 s each on 4 vCPUs (AMD EPYC).", "r²SCAN relaxation of the glass in our DFT code, 6 runs (100 atoms): 167 to 1,066 s each on 16 vCPUs (AMD EPYC, Intel Xeon).", "levels of the glass in our DFT code, once with HSE06 and twice with dielectric-dependent PBE0, 6 runs (100 atoms): 274 to 711 s each on 16 vCPUs (AMD EPYC, Intel Xeon).", "melt and quench of the insulator on the channel with PET-MAD, 10 runs (216 atoms): 861 to 2,227 s each on 16 vCPUs (AMD EPYC, Intel Xeon).", "r²SCAN relaxation of the stack in our DFT code, 10 runs (216 atoms): 243 to 708 s each on 16 vCPUs (Intel Xeon)."]}